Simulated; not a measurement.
{"formula": "BiS2", "space_group": "C2/m", "property": "orbital make-up of the electronic states", "method": {"name": "r²SCAN+rVV10, with Löwdin's projections of the states", "program": "our DFT code", "known_error": "In our tests on 61 crystals, our DFT code and VASP agreed within 0.05 eV on a centre and 1 point on a share nine times in ten, but another choice of orbitals often changes a share by 10 to 60% of itself, and typically moves a centre by 0.1 eV, or by 0.3 for an early metal's d and 0.7 for a metal's p."}, "notes": ["Our DFT code projects the states on free atoms' orbitals, made orthogonal by Löwdin's method, and our own script averages over energy, so counts and shares are approximate.", "A shell's centre is the mean energy of the middle 80% of its filled states, over all its element's atoms, and its marks are the means around their 10% and 90% points. Its count includes its share of the bonds, so a formally empty shell has one too.", "Energies are from the valence-band top, and states are counted down to −17 eV. A shell may have gaps between its marks, so its centre is a mean and needn't be a level. Weight in a distant band can pull a mark far out, and the centre too.", "The shares of the highest filled and the lowest empty state are means over any states that are degenerate with them. Those within 0.3 eV can differ, since a flatter band nearby can outweigh that state.", "The rest of the states lies in shells that aren't named, such as most elements' outer s, or in no orbital, as between the atoms.", "These states are calculated without spin–orbit coupling, which would split Bi 6p.", "The remaining notes are on the crystal's structure and ground state.", "Without spin–orbit coupling, the gap in r²SCAN+rVV10 of a compound of Pb, Bi or Po can be far wider than the real one, as it is in PbTe and Bi₂Te₃.", "With spin–orbit coupling a gap in r²SCAN+rVV10 is usually too narrow, so it needn't be nearer the real one than the gap without."], "structure": {"cell": {"a": 15.835, "b": 4.021, "c": 11.404, "beta": 127.47}, "sites": [["Bi", "4i", 0.1053, 0, 0.3844], ["Bi", "4i", 0.203, 0, 0.1047], ["S", "4i", 0.1565, 0, 0.841], ["S", "4i", 0.2866, 0, 0.6509], ["S", "4i", 0.4229, 0, 0.4653], ["S", "4i", 0.4642, 0, 0.052]], "relaxed_in": "r²SCAN+rVV10", "starting_structure": "a calculated one from the Materials Project"}, "values": {"filled_shells": {"Bi 6s": {"electrons_per_atom": 1.9, "centre_eV": -10.27, "lower_mark_eV": -13.7, "upper_mark_eV": -4.0}, "Bi 6p": {"electrons_per_atom": 2.2, "centre_eV": null, "lower_mark_eV": null, "upper_mark_eV": -1.6}, "S 3p": {"electrons_per_atom": 4.5, "centre_eV": -2.87, "lower_mark_eV": -6.5, "upper_mark_eV": -0.7}}, "shares_within_0.3_eV_of_the_valence_band_top_percent": {"S 3p": 86, "Bi 6s": 6, "Bi 6p": 5, "the rest": 3}, "shares_within_0.3_eV_of_the_conduction_band_bottom_percent": {"Bi 6p": 57, "S 3p": 24, "Bi 6s": 2, "the rest": 17}, "shares_of_the_highest_filled_state_percent": {"S 3p": 92, "Bi 6s": 5, "Bi 6p": 2, "the rest": 2}, "shares_of_the_lowest_empty_state_percent": {"Bi 6p": 60, "S 3p": 20, "Bi 6s": 3, "the rest": 17}}, "ground_state": {"method": "r²SCAN+rVV10", "program": "our DFT code", "energy_above_hull_meV_per_atom": 11, "magnetic_order": "none"}, "notes_on_the_results": {"notes": ["Part of Bi 6p lies far down, among the s bands, which pull its lower mark down to −12.1 eV, and can pull its centre too, which comes out at −4.37 eV, so neither is given as a value."]}, "run_times": {"this_property": ["Our DFT code, r²SCAN+rVV10 single point with density of states (12 atoms, 7×7×7 k-mesh, 15×15×15 k-mesh for the density of states): 1.7 min on 16 vCPUs (Intel Xeon)."]}}